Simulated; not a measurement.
{"step": "Ir(acac)3* + O* → Ir(acac)2* + CH3C(O)2CHC(CH3)O*", "covered_by": "O*, 10 in the cell, or 5.5 a nm²", "abbreviations": {"acac": "acetylacetonate, C5H7O2"}, "face": "Ir(211)", "about": "Part of a network of reactions for the thermal atomic layer deposition of Ir on itself. The slab was cut from the crystal at rev-vdW-DF2's lattice (a = 3.859 Å), and is 8.5 Å thick, with its lowest 50% of atoms held. It has (111) terraces three atoms wide, between (100) steps. In rev-vdW-DF2's tests of this slab with Cl, CO and an adatom, a finer k-mesh than the energies' moved an energy of adsorption by up to 0.008 eV (0.4%), a wider cell (where the site was the same) by 0.009 eV (0.5%), and more held layers by 0.02 eV (1.2%), where the percentages are of those energies' mean size.", "method": "Plane-wave PAW DFT in our DFT code. rev-vdW-DF2 made the structures and vibrations, from starts that learned potentials proposed, and r²SCAN+rVV10, optB88-vdW and RPBE are single points on those structures. optB88-vdW is close kin to rev-vdW-DF2, so their agreement shows little. RPBE has no dispersion, so it binds large fragments too weakly, to the slab and to each other. A star marks what is adsorbed. Energies are electronic, with no zero-point energy unless they say so. PET-MAD ran with D3 dispersion. The slab is Ir120, with its lowest 60 atoms held, in a cell of 1.82 nm² by 30 Å, with a dipole correction. Its k-mesh is 2×2 shifted for structures and 2×2 shifted for energies, which are extrapolated from a Gaussian smearing of 0.2 eV. Each energy had a search for lower electronic states. rev-vdW-DF2's also tested for a magnet, and the other methods have spin only where it found one. In a bond or a structure the slab's atoms are marked (s) and the layer's (l), and z is from the slab's highest atom under the layer alone. Atoms count as bonded within 1.22 times the sum of their covalent radii plus 0.1 Å, and hollows of different stacking aren't told apart. Wavenumbers are with the slab held still, so by the reduced mass the stretch of a bond to one of its atoms is too low, by up to about half where that atom is much the lighter. The layer is held still too, so the stretch of a heavy atom's bond to one of its light atoms can be several times too low. The layer's copies are spectators, and whatever the equation names is added to them. Every structure has that same count, which stay whole on the slab but are arranged anew, and its energy is taken against the layer alone, as its own search arranged it, which needn't be the lowest way. What is added can squeeze the spectators into the rest of a small cell, which can cost more than on a wide face at this coverage. Only a metal atom that is added, bare or in a complex, may bond to spectators, and not if one of its ligands is their like. Any other bond to one counts as another species, and so as another step. Whether such a layer would form, or last at a process's temperature, isn't tested here. Each reactant and product is at its lowest found, in a cell of its own with the whole layer. But Ir(acac)3* was sought by landing the free molecule, so a lower form may lie behind a barrier. A path may pass through such a form, and the values still count from the given one.", "the_layer_alone_in_rev-vdW-DF2": {"copies_by_their_bonds": {"O to 2 Ir": 9, "O to 3 Ir": 1}}, "search": "The learned potential PET-MAD began 64 scans, and refined the lowest. Another search began from a low pose of Ir(acac)3* that DFT had relaxed. DFT tried only the lowest few paths, and a lower one may exist. Moves between sites, of the spectators too, are taken to be faster than the step.", "known_errors": ["Against 15 barriers of small molecules on Ru, Rh, Ir and NiAl, derived from measurements (three are those of functionals that match molecular beams, one of them RPBE), the mean absolute error was 0.41 eV (46% of the mean size) in rev-vdW-DF2, 0.50 (55%) in r²SCAN+rVV10, 0.35 (39%) in optB88-vdW and 0.16 (18%) in RPBE. On average rev-vdW-DF2 put the 7 from the gas 0.56 eV (77%) too low, the 5 splittings on the surface 0.29 eV (31%) too low and the 3 recombinations 0.28 eV (22%) too high. In rev-vdW-DF2, 29 differences between them of over 0.2 eV (0.87 on average) were 58% off, and 86% had the right sign. So rev-vdW-DF2 missed our pass mark (0.2 eV and 25%, with differences under 50% off and 85% right in sign). RPBE met it. Trends between faces are barely tested. No measured case had a halogen, a precursor or a large ligand, or was on Mo or a silicide.", "In all 26 whole reactions that were checked against tabulated enthalpies (of metal halides, carbonyls and RuO₄), all four methods put the way from the gaseous precursor to the film too far uphill, by a mean 1.6 to 1.9 eV a molecule (47% to 57% of the mean size). Their spread doesn't show this error, and how it's shared among the steps is unknown.", "That check is of clean faces. Among spectators only two values were checked, water's binding among O on Ru and CO's barrier to burning among O on Rh (with 0.44 of a layer, against the measured 0.5), and the mean absolute error was 0.18 eV (20% of the mean size) in rev-vdW-DF2, 0.33 (37%) in r²SCAN+rVV10, 0.18 (21%) in optB88-vdW and 0.27 (30%) in RPBE. These are too few for a pass.", "A lower arrangement may exist. A fragment that is no step's reactant has seldom had such a start.", "Of 161 random states and tops on covered faces, a search twice as long from another seed found one lower by over 0.1 eV for 29 (18%), by 1.12 eV at most, and only a higher one for 25. It found one for 1 of the 2 that had none.", "In 14 random cases with no spin in the narrower cells, VASP's r²SCAN+rVV10 gave the saddles' heights over their two ends within 0.008 eV of this program's on average (1.0% of their mean size), and 0.04 eV at worst."], "outcome": "On the lowest proposed path DFT couldn't converge this step's saddle, so the barrier is only an estimate, which may be too high or too low. The top is no stationary point: DFT relaxed it with its reacting coordinates held where PET-MAD's path was highest, and with springs on any other bond within the adsorbate that was about to part. ", "in_rev-vdW-DF2": {"apart": {"Ir(acac)3*": "C to 1 Ir (×3); O to 1 Ir", "O*": "O to 2 Ir"}, "at_the_top": {"bonds_to_the_slab_Å": {"O15–Ir(s)": [2.05], "O44–Ir(s)": [2.04, 2.05, 2.07]}, "own_bonds_Å": {"C2–C6": 1.51, "Ir1–O7": 2.09, "C6–O7": 1.28, "C6–C8": 1.43, "C8–C10": 1.39, "C10–C11": 1.5, "C10–O15": 1.31, "C16–C20": 1.5, "Ir1–O21": 2.0, "C20–O21": 1.29, "C20–C22": 1.39, "C22–C24": 1.41, "C24–C25": 1.5, "Ir1–O29": 2.02, "C24–O29": 1.29, "C30–C34": 1.51, "Ir1–O35": 2.0, "C34–O35": 1.29, "C34–C36": 1.4, "C36–C38": 1.4, "C38–C39": 1.5, "Ir1–O43": 2.0, "C38–O43": 1.29}, "bader_charge_e": -0.12, "bader_charges_e": {"Ir1": 1.73, "C2": 0.01, "C6": 0.78, "O7": -1.05, "C8": -0.02, "C10": 0.72, "C11": 0.02, "O15": -1.03, "C16": 0.03, "C20": 0.7, "O21": -1.05, "C22": -0.03, "C24": 0.73, "C25": 0.01, "O29": -1.04, "C30": 0.02, "C34": 0.72, "O35": -1.04, "C36": -0.04, "C38": 0.71, "C39": 0.02, "O43": -1.02, "O44": -0.77}, "work_function_eV": {"the_layer_alone": 6.59, "with_it": 4.56}, "wavenumbers_cm-1": "11 20 21 31 33 41 46 59 64 69 83 88 92 95 100 132 134 141 154 169 172 180 190 201 211 226 231 236 243 265 273 274 285 305 313 320 332 373 390 418 432 439 464 469 491 517 536 538 566 606 628 639 648 652 663 686 703 757 777 780 856 916 921 923 933 949 988 995 996 998 1003 1004 1005 1009 1011 1012 1017 1018 1171 1180 1191 1207 1259 1267 1322 1333 1339 1340 1343 1349 1351 1376 1380 1396 1396 1405 1405 1407 1421 1421 1422 1424 1428 1434 1440 1468 1506 1514 1517 1525 1528 2857 2917 2936 2948 2952 2953 2974 3007 3008 3011 3014 3015 3047 3053 3053 3056 3057 3062 3064 3099 3117", "to_the_nearest_spectators_Å": ["Ir1–O(l) 1.89", "H12–O(l) 2.47", "H3–O(l) 2.63"]}}, "notes": ["Some of the clean face's values are from a cell of another width.", "The clean face's top is no saddle."], "run_times": ["a search for a fragment's layers with the learned potential PET-MAD (158 atoms): 4,424 s on 16 vCPUs (AMD EPYC).", "anneals by molecular dynamics, and relaxations with a learned potential, and not DFT (130 atoms): 106 s on one shared H100.", "relaxations with a learned potential, and not DFT (130 atoms): 1 s on one shared H100.", "rev-vdW-DF2 relaxation of a slab in our DFT code, 5 runs (130 atoms): 204 to 519 s each on 16 vCPUs (AMD EPYC, Intel Xeon).", "rev-vdW-DF2 single point on a slab in our DFT code, with a search for lower electronic states, 4 runs (130 to 174 atoms): 193 to 1,494 s each on 16 vCPUs (AMD EPYC, Intel Xeon).", "a search for a fragment's poses with the learned potential PET-MAD (163 atoms): 3,095 s on 16 vCPUs (AMD EPYC).", "a search for a step's saddles with the learned potential PET-MAD, 3 runs (164 to 174 atoms): 7,463 to 11,739 s each on 16 vCPUs (AMD EPYC, Intel Xeon).", "a search for a fragment's poses among spectators with the learned potential PET-MAD (173 atoms): 1,421 s on 16 vCPUs (AMD EPYC).", "rev-vdW-DF2 search for a saddle and its ends in our DFT code, with the learned potential PET-MAD choosing the steps, 2 runs (174 atoms): 9,972 to 23,476 s each on 16 vCPUs (AMD EPYC, Intel Xeon).", "r²SCAN+rVV10 single point on a slab in our DFT code, with a search for lower electronic states, 2 runs (130 to 174 atoms): 275 to 972 s each on 16 vCPUs (AMD EPYC, Intel Xeon).", "optB88-vdW single point on a slab in our DFT code, with a search for lower electronic states, 2 runs (130 to 174 atoms): 122 to 268 s each on 16 vCPUs (AMD EPYC, Intel Xeon).", "RPBE single point on a slab in our DFT code, with a search for lower electronic states, 2 runs (130 to 174 atoms): 154 to 205 s each on 16 vCPUs (Intel Xeon).", "rev-vdW-DF2 relaxation of a held top in our DFT code, with the learned potential PET-MAD choosing the steps (174 atoms): 694 s on 16 vCPUs (Intel Xeon).", "rev-vdW-DF2 force constants of an adsorbate by finite differences in our DFT code, 8 runs (174 atoms): 1,478 to 6,216 s each on 16 vCPUs (AMD EPYC, Intel Xeon)."]}